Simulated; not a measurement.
{"formula": "Re2C", "space_group": "P6_3/mmc", "property": "the elastic constants, and the bulk, shear and Young's moduli, in HSE06", "method": {"name": "small strains in HSE06, starting from the crystal as relaxed in HSE06", "program": "dft", "run_in": "HSE06", "as_run": ["The DFT code strained the relaxed crystal in HSE06. Its stresses are corrected for a coarse k-mesh by runs of r²SCAN. r²SCAN has next to no gap there, so a second coarse mesh checks that correction."], "in_general": "The crystal is relaxed in HSE06, with D3 dispersion if its ground state is in HSE06+D3 or has layers, chains or molecules, and strained slightly along each independent direction, in its magnetic order. Each cell's atoms are relaxed on a coarse k-mesh, and r²SCAN's change of stress on a fine one corrects for that, except in magnetic, correlated or nearly gapless insulators. The moduli are Hill's means at 0 K. The DFT code relaxes the crystal and each strained cell's atoms, and gives the stresses. Our own scripts combine them and fit the constants.", "caveats": ["Those differ slightly, which adds to the error of any difference between the runs, and can by itself fail a check."]}, "values": {"bulk_modulus_in_HSE06_in_GPa": 450, "shear_modulus_in_HSE06_in_GPa": 306, "Young's_modulus_in_HSE06_in_GPa": 749}, "structure": {"cell": {"a": 2.834, "c": 9.788}, "sites": [["Re", "4f", "1/3", "2/3", 0.6083], ["C", "2c", "1/3", "2/3", 0.25]], "relaxed_in": "HSE06", "starting_structure": "a calculated one from the Materials Project"}, "notes_on_the_results": {"notes": ["The DFT code strained the relaxed crystal in HSE06. Its stresses are corrected for a coarse k-mesh by runs of r²SCAN. r²SCAN has next to no gap there, so a second coarse mesh checks that correction.", "Elastic constants in GPa (atoms relaxed under strains of about 2%, x along a and y in the plane of a and b): C₁₁ = 820, C₁₂ = 246, C₁₃ = 218, C₃₃ = 1068, C₄₄ = 291.", "A polycrystal, by Hill's mean: bulk modulus 450 GPa, shear modulus 306 GPa, Young's modulus 749 GPa, Poisson's ratio 0.22.", "With 300 k-points on the coarse mesh in place of 243, the bulk and shear moduli are 450 and 306 GPa, and single strains' stiffnesses move by up to 1%.", "Held at HSE06's lattice and not its own, and with its atoms relaxed, r²SCAN gives a bulk modulus of 453 GPa and a shear modulus of 294 GPa."], "on_the_method": {"caveats": ["With 300 k-points on the coarse mesh in place of 243, the bulk and shear moduli are 450 and 306 GPa, and single strains' stiffnesses move by up to 1%."]}}, "run_times": {"this_calculation": ["r²SCAN relaxation in a fixed cell for the elastic constants, 5 runs (6 atoms, 4,032 k-points): from 8 s (3 steps) to 1.8 min (5 steps) on 16 vCPUs, summing to 3.7 min.", "HSE06 relaxation in a fixed cell for the elastic constants, 4 runs (6 atoms, 243 k-points): from 22 s (3 steps) to 2.2 min (4 steps) on 16 vCPUs, summing to 5.0 min.", "r²SCAN single point for the elastic constants, 8 runs (6 atoms): from 4 s (300 k-points) to 8 s (243 k-points) on 4 vCPUs (AMD EPYC), summing to 49 s.", "r²SCAN single point for the elastic constants, 2 runs (6 atoms, 4,032 k-points): 12 to 13 s each on 4 vCPUs (AMD EPYC).", "r²SCAN single point for the elastic constants, 2 runs (6 atoms, 4,032 k-points): 18 to 19 s each on 16 vCPUs (Intel Xeon).", "HSE06 single point for the elastic constants, 4 runs (6 atoms, 300 k-points): 24 to 90 s each on 16 vCPUs (Intel Xeon), summing to 4.5 min.", "Together these used 3.7 vCPU-hours."]}}